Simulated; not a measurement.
{"formula": "FeAl3Si2", "space_group": "Pbcn", "property": "lattice thermal conductivity", "of": {"temperature_K": 600}, "method": {"name": "the phonons' Boltzmann equation with three-phonon, four-phonon and isotope scattering but none by electrons, and wave-like tunnelling between branches, on forces from r²SCAN", "program": "The DFT code, phono3py 4.13 and FourPhonon 1.3, with our own scripts for the force constants", "known_error": "In our test on six metals, against the lattice's part in published calculations that have the electrons' scattering, three came within 15% and three were about 2 to 4 times too high, and four carbides and nitrides that we checked for their high values were 4 to 9 times too high."}, "notes": ["The crystal is taken as perfectly ordered, and any mixing of its elements on one kind of site, as in a solid solution, would usually lower the conductivity, and greatly if their masses differ widely.", "The conductivity is a mean over directions, for the perfect lattice as it is at 0 K, whether or not that survives to this temperature.", "The force constants were fitted to the forces in 58 randomly displaced supercells, without the long-range forces of Born charges, which need a gap.", "In r²SCAN the crystal has no gap, or one of under 0.1 eV. Heat that electrons carry, which is most of a good metal's, is left out, and so is their scattering of phonons. In our test, InAs, InSb and black phosphorus, whose calculated gaps are under 0.1 eV, came within 13% of their measured conductivities. Cu, TiC and θ-TaN came within 15% of the lattice's part in published calculations that have that scattering, but W was 4 times as high. Al was about 2 to 3.5 times as high as published even without it. TiN, HfN, TaC and NbC, which were checked for their high values, were 4 to 9 times as high as published lattice parts.", "The strongest bonds set the cubic forces' share, which says little of a loosely held atom.", "The carriers' medians are weighted by the heat that each mode carries, and that of the free path needn't be the product of the other two. These medians follow whichever modes still carry the heat, so more scattering can raise them.", "Branches are counted from the lowest at each wavevector.", "The phonons' mesh has 245 wavevectors, and a listed mode's share of the heat is that of all its equivalent wavevectors together. The modes nearest Γ also stand for the longer waves that the mesh misses, so their shares, and those of the lowest frequencies, depend on the mesh.", "Tunnelling between branches is in the conductivity, and is left out of the shares of the heat and of the medians. Tunnelling isn't calculated again for any figure in grains, with one isotope or without four-phonon scattering.", "The grains' walls are taken to scatter every phonon.", "The heat capacity and the diffusivity too are the vibrations' alone.", "The supercells' electrons are smeared by 0.2 eV, which weakens any anomaly that comes from the Fermi surface.", "Wavevectors q are in the reciprocal axes of the conventional cell.", "The remaining notes are on the crystal's structure and ground state.", "r²SCAN puts the magnetic metals Cr, Fe and Co too low in energy beside many of their compounds, so one that has been made can seem unstable, most of all where that element is among its competing phases."], "structure": {"cell": {"a": 6.022, "b": 6.025, "c": 9.408}, "sites": [["Fe", "4c", 0, 0.0118, 0.25], ["Al", "4a", 0, 0, 0], ["Al", "8d", 0.1397, 0.3675, 0.1366], ["Si", "8d", 0.1636, 0.3275, 0.8451]], "relaxed_in": "r²SCAN", "starting_structure": "a calculated one from the Materials Project"}, "values": {"conductivity_W_per_m_K": 3.1, "conductivity_by_axis_W_per_m_K": {"a": 3.2, "b": 3.1, "c": 3.1}, "isotopically_pure_conductivity_W_per_m_K": 3.1, "conductivity_in_100_nm_grains_W_per_m_K": 2.6, "lattice_thermal_diffusivity_mm2_per_s": 1.1, "isochoric_heat_capacity_MJ_per_m3_K": 2.8, "heat_carriers": {"median_free_path_nm": 17, "median_speed_km_per_s": 4.4, "median_lifetime_ps": 3.2, "percent_of_heat_capacity_that_carries_half_the_heat": 0.48}, "frequency_below_which_heat_is_carried_cm-1": {"50%": 83, "90%": 231}, "percent_of_heat_by_frequency_cm-1": {"0 to 100": 65, "100 to 150": 17, "150 to 200": 6, "200 to 250": 4, "250 to 300": 5, "over 300": 3}, "percent_of_heat_by_branch": {"1": 21, "2": 25, "3": 25, "4": 3, "5": 4, "6": 3, "7 to 72": 20}, "modes_that_carry_the_most_heat": [{"branch": 3, "at": "q = (1/7, 0, 0)", "equivalent_wavevectors": 2, "frequency_cm-1": 65, "speed_km_per_s": 7.9, "lifetime_ps": 8.6, "percent_of_heat": 4.2}, {"branch": 3, "at": "q = (0, 1/7, 0)", "equivalent_wavevectors": 2, "frequency_cm-1": 64, "speed_km_per_s": 7.9, "lifetime_ps": 8.5, "percent_of_heat": 4.1}, {"branch": 3, "at": "q = (0, 0, 1/5)", "equivalent_wavevectors": 2, "frequency_cm-1": 59, "speed_km_per_s": 8.0, "lifetime_ps": 7.4, "percent_of_heat": 3.1}, {"branch": 3, "at": "q = (1/7, 1/7, 0)", "equivalent_wavevectors": 4, "frequency_cm-1": 86, "speed_km_per_s": 7.1, "lifetime_ps": 4.6, "percent_of_heat": 3.0}, {"branch": 3, "at": "q = (0, 1/7, 1/5)", "equivalent_wavevectors": 4, "frequency_cm-1": 83, "speed_km_per_s": 7.4, "lifetime_ps": 4.3, "percent_of_heat": 3.0}, {"branch": 3, "at": "q = (1/7, 1/7, 1/5)", "equivalent_wavevectors": 8, "frequency_cm-1": 100, "speed_km_per_s": 6.5, "lifetime_ps": 3.0, "percent_of_heat": 2.9}, {"branch": 2, "at": "q = (1/7, 1/7, 1/5)", "equivalent_wavevectors": 8, "frequency_cm-1": 65, "speed_km_per_s": 4.6, "lifetime_ps": 5.4, "percent_of_heat": 2.6}, {"branch": 3, "at": "q = (1/7, 0, 1/5)", "equivalent_wavevectors": 4, "frequency_cm-1": 83, "speed_km_per_s": 7.2, "lifetime_ps": 3.7, "percent_of_heat": 2.4}], "heat_capacity_weighted_anharmonic_linewidth_percent_of_frequency": 3.5, "cubic_forces_at_classical_thermal_displacements_percent_of_harmonic": 22, "four_phonon_percent_of_heat_carrying_phonons_scattering": 7, "tunnelling_percent_of_conductivity": 21}, "ground_state": {"method": "r²SCAN", "program": "dft", "energy_above_hull_meV_per_atom": 16, "magnetic_order": "none"}, "notes_on_the_results": {"notes": ["The conductivity would be 6% higher without four-phonon scattering, and unchanged in the relaxation-time approximation.", "Our own correction for the longest sound waves, which phono3py's mesh samples poorly, gives 14% of the conductivity.", "A separate calculation of its harmonic spectrum, by frozen waves, found no imaginary mode at its own wavevectors."]}, "run_times": {"this_property": ["Drawing of randomly displaced supercells: 2 s on 4 vCPUs (AMD EPYC).", "r²SCAN single point, 62 runs: from 17 s (72 atoms, 18 k-points) to 2.3 min (120 atoms, 48 k-points) on 16 vCPUs (AMD EPYC), summing to 41 min.", "phono3py and FourPhonon, phonon Boltzmann transport with three-phonon scattering and randomly sampled four-phonon processes, after a fit of force constants to given forces (24 atoms, 245 three-phonon q-points): 5.2 min on 16 vCPUs (AMD EPYC).", "Together these used 12 vCPU-hours."]}}